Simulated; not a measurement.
{"formula": "Ca5Ge2Bi", "space_group": "I4/mcm", "property": "electric field gradients and quadrupole couplings", "method": {"name": "r²SCAN", "program": "dft", "known_error": "In our tests on 74 crystals, none a known magnet or with a U, 83 quadrupole couplings lay typically 10% from the measured ones, but small ones can be far off, and in four salts with nearly degenerate d orbitals Fe's Mössbauer splittings were mostly 1.6 to 3 times too large."}, "notes": ["The gradients are for atoms at rest. Vzz is the tensor's principal value of largest size. A coupling is the size of eQVzz/h, for the isotope's tabulated quadrupole moment Q (Stone, IAEA, INDC(NDS)-0833, 2021, and for Bi arXiv:2503.19488). A site's number counts its element's sites in the structure's order. The gradients are calculated with harder PAW data than usual, which can change the gradients at elements other than Bi by about a tenth.", "Spin–orbit coupling is left out, which can move the gradients at and beside Bi. In our tests it moved some heavy elements' by next to nothing, and Bi's in Bi₂Se₃ by over half.", "The gradients are those of the magnetic state, whose order, uneven filling of the orbitals or slight distortion can give a site a gradient or an asymmetry that the structure's symmetry forbids. Where it makes a site's atoms differ, the largest is given. An NQR line leaves out the hyperfine field of that order, which would split it."], "caution": "Some of these results are doubtful; see the notes after them.", "structure": {"cell": {"a": 7.861, "c": 14.858}, "sites": [["Ca", "4c", 0, 0, 0], ["Ca", "16l", 0.1676, 0.6676, 0.1386], ["Ge", "8h", 0.3796, 0.8796, 0], ["Bi", "4a", 0, 0, 0.25]], "relaxed_in": "r²SCAN", "starting_structure": "a calculated one from the Alexandria database"}, "values": {"sites": {"Ca1": {"Vzz_1e21_V_per_m2": 4.67, "asymmetry": 0.0, "isotope": "43Ca", "quadrupole_coupling_size_MHz": 4.6, "highest_NQR_line_MHz": 0.986}, "Ca2": {"Vzz_1e21_V_per_m2": 0.79, "asymmetry": 0.86, "isotope": "43Ca", "quadrupole_coupling_size_MHz": 0.782, "highest_NQR_line_MHz": 0.154}, "Ge": {"Vzz_1e21_V_per_m2": 14.4, "asymmetry": 0.13, "isotope": "73Ge", "quadrupole_coupling_size_MHz": 68.4, "highest_NQR_line_MHz": 11.4}, "Bi": {"Vzz_1e21_V_per_m2": 8.32, "asymmetry": 0.0, "Vzz_axis": "along c (towards a neighbouring Ca)", "isotope": "209Bi", "quadrupole_coupling_size_MHz": 84.9, "highest_NQR_line_MHz": 14.1}}}, "ground_state": {"method": "r²SCAN", "program": "dft", "energy_above_hull_meV_per_atom": 0, "magnetic_order": "ferromagnetic", "kind_of_order_is_decided_in_this_method": false}, "notes_on_the_results": {"notes": ["By Löwdin's projections, Bi's p orbital along the axis of Vzz holds 1.38 electrons, and the two across it 1.42 each on average. These counts move charge from anions to cations, so they compare only between sites with like neighbours, and to about 0.03 electron. In our tests an imbalance of under 0.2 electron followed the gradient poorly.", "At Ca1, Ca2 and Ge, a coarser mesh of k-points may change the gradient by up to a quarter, or by 0.04 × 10²¹ V/m² where it is small.", "Where the asymmetry is near 1, Vzz's sign and axis say little.", "The remaining notes are on the crystal's structure and ground state.", "The magnetic order is undecided, since a rougher run with opposed spins, which are slight within the atomic spheres, ended near or below parallel spins and wasn't followed up. DFT often gives a metal weak moments that the real one lacks, so this one's may not be real."]}, "run_times": {"this_property": ["r²SCAN single point with electric field gradients, 2 runs (16 atoms, spin-polarised, 800 eV cutoff): 75 s (200 k-points) and 2.9 min (432 k-points) on 16 vCPUs (AMD EPYC).", "r²SCAN single point (16 atoms, 200 k-points, spin-polarised): 52 s on 16 vCPUs (AMD EPYC).", "Together these used 80 vCPU-minutes."]}}